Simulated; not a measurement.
{"film": "amorphous In–Ga oxide (In:Ga = 1:2)", "defect": "one added H", "method": "Plane-wave PAW DFT in VASP 6.6.1, with the potentials In_d, Ga_d_GW, Zn, O and H, at 450 eV, in a periodic amorphous cell of about 72 metal atoms, made self-consistent at the one k-point (¼, ¼, ¼). Each run begins with a rough one in PBEsol, which in a charged cell gives a BRMIX warning, as it starts from neutral atoms. Every run is a single point at a structure that r²SCAN relaxed in our DFT code, in a cell that a learned potential had quenched. A defect's structure is a minimum from a search about one site. It needn't be the lowest there, nor its charge the stable one. The cell has one defect for about 100 O, and a uniform background cancels any charge. Its O are matched to the perfect film's by the least movement, which also names any vacant site, and a distance from the defect is from the nearest of that site and its H. r²SCAN and LAK are meta-GGAs, and HSE06 is a screened hybrid. A quadrupole coupling, as NMR sees it, is C_Q = eQV_zz/h, where V_zz is the largest principal value in size of the electric field gradient at the nucleus, with the atoms at rest and no spin. η is that tensor's asymmetry, from 0 to 1, and near 1 the sign of C_Q means little. Q is 2.85783 for ²H, −25.58 for ¹⁷O, 772 for ¹¹⁵In, 107 for ⁷¹Ga and 122 for ⁶⁷Zn, in mb (Pyykkö, Mol. Phys. 116, 1328, 2018), the last good to 8%. The cores are frozen, so their polarisation is left out. The atoms described are any H, any hydroxyl's O, the nearest metal to any H on metal and, where electrons are trapped, the nearby metal or pair of metals whose spheres gain most s electrons in r²SCAN. Beside an H, those must also match the metals that hold the electrons in our DFT code. If that leaves no O or no metal, the most changed one is added, which is that within 4 Å whose 1s level the defect moves most, up or down. In, Ga and Zn count as bonded to O within 2.65, 2.35 and 2.5 Å, and to H within 2.45, 2.2 and 2.25, and H to O within 1.3.", "film's_making": "The film is modelled by 8 cubic, periodic and stoichiometric cells of 180 atoms, with no surface and no hydrogen of their own. A learned potential cooled each from a melt, at 10 K/ps from 1,900 to 700 K, at no pressure. r²SCAN relaxed the cells to zero pressure, though a cube keeps a shear stress of about 1 GPa, and aged them: it put a vacancy (neutral, and +2) or a proton at each O, or a hydride beside each metal atom, relaxed, undid that and relaxed again, and kept any form that was over 0.04 eV lower with no O–O or metal–metal bond. A wider search can still find lower ones. A sputtered or ALD film isn't made so, and its structure may differ.", "known_errors": "Against PySCF's r²SCAN with all electrons in 11 small molecules, the gradients at In, Ga and Zn were on average 10 to 12% too small with the usual potentials, and 2 to 4% with semicore ones, which free the next s and p shells. With either they were about 4% too small at O, and 3% too large at H. In four cells of amorphous InGaZnO₄, semicore potentials raised In's by 10%, Ga's by 9% and Zn's by 4%. No value here is corrected for that. In five defects' cells with the usual potentials, a cutoff of 600 eV or four k-points moved an element's in r²SCAN by under 1% on average. No larger cell was tried, and no second code has repeated a film.", "lab_check": "Against seven measured couplings of Zn, Ga and O in crystalline oxides and hydroxides, r²SCAN's median miss was 20%, which misses our bar of 15%, LAK's 20% and HSE06's 18%. r²SCAN's were 20 to 26% too small at three Ga, 43% at the one Zn, and up to 17% too large at three O. With semicore potentials, which we tried afterwards, its median miss was 18%. We found none at In or H, or in a film.", "series": "Quadrupole couplings: added H atoms in amorphous In–Ga oxide (In:Ga = 1:2)", "cell": {"name": "cell 1, site 165", "atoms_with_no_defect": "In24 Ga48 O108", "side_Å": 13.02, "film's_density_g/cm³": 5.82}, "charge": "−1", "hydrogen_is": "H on metal", "atoms_within_4_Å_of_the_defect_or_described_below,_by_their_numbers_in_this_cell,_xyz_in_Å": "H 180: 0.00 0.00 0.00; Ga 30: -0.45 -0.79 -1.25; Ga 70: 1.09 -0.09 1.92; O 156: 2.04 0.95 0.70; O 82: -0.23 -1.34 2.28; O 103: -2.40 -1.19 -0.60; O 139: 1.16 -0.91 -2.38; O 129: -1.37 0.61 -2.38; Ga 34: 2.06 1.66 -0.99; O 165: -0.95 2.82 -0.08; O 163: 0.22 1.47 2.63; O 126: -0.49 -2.65 -1.45; Ga 36: -2.14 1.96 1.02; O 120: -2.30 0.61 2.24; O 162: 2.19 -2.00 1.62; O 141: 1.03 2.27 -2.40; O 100: -3.42 1.37 -0.19; Ga 32: -3.06 -0.35 -2.09; In 17: -1.15 2.79 -2.23; In 1: 1.45 2.95 1.89; In 12: -3.70 -0.47 1.00; Ga 71: -1.78 -0.82 3.37; Ga 56: 0.58 -2.99 2.45; O 102: 1.97 3.37 -0.14", "about_this_form": ["This form came from a search for H on metal, which usually isn't the lowest at this charge: in r²SCAN a hydroxyl beside a metal–metal bond is often lower.", "The film doesn't go back once this defect is undone, so its changes include a lasting rearrangement."], "nuclei": [{"nucleus": "²H of atom 180", "is": "an H on metal", "neighbours_(and_how_many_O_each_metal_has)": "Ga at 1.55 Å (4 O); nearest O at 2.35 and 2.65 Å", "C_Q_MHz": {"r²SCAN": 0.087, "LAK": 0.092, "HSE06": 0.088}, "η": {"r²SCAN": 0.06, "LAK": 0.05, "HSE06": 0.07}}, {"nucleus": "¹⁷O of atom 156", "is": "the most changed O within 4 Å", "neighbours_(and_how_many_O_each_metal_has)": "Ga at 1.84 Å (4 O), Ga at 1.86 Å (5 O), In at 2.40 Å (6 O)", "from_the_defect_Å": 2.36, "in_the_perfect_film": "Ga at 1.88 Å (5 O), Ga at 1.93 Å (5 O), Ga at 1.94 Å (5 O)", "moved_from_there_Å": 1.53, "in_the_perfect_film_in_r²SCAN": {"C_Q_MHz": 6.46, "η": 0.22}, "C_Q_MHz": {"r²SCAN": -5.82, "LAK": -5.48, "HSE06": -6.01}, "η": {"r²SCAN": 0.4, "LAK": 0.39, "HSE06": 0.4}}, {"nucleus": "⁷¹Ga of atom 30", "is": "the nearest metal to an H on metal", "neighbours": "O at 1.87, 1.97, 2.03 and 2.10 Å; H at 1.55 Å; nearest metal Ga at 2.78 Å", "from_the_defect_Å": 1.55, "in_the_perfect_film": "O at 1.87, 1.93, 1.94, 1.98 and 2.07 Å; nearest metal Ga at 2.82 Å", "moved_from_there_Å": 0.19, "in_the_perfect_film_in_r²SCAN": {"C_Q_MHz": 17.6, "η": 0.48}, "C_Q_MHz": {"r²SCAN": -29.7, "LAK": -29.6, "HSE06": -30.4}, "η": {"r²SCAN": 0.23, "LAK": 0.23, "HSE06": 0.23}}], "other_atoms_within_4_Å": {"columns": "the atom (and its neighbours), its distance from the defect in Å, C_Q in MHz in the perfect film in r²SCAN, the same here in r²SCAN, LAK and HSE06, and η here in r²SCAN", "rows": ["Ga 70 (5 O) 2.21 14.4 -23.6 -24.0 -24.6 0.17", "O 82 (Ga3) 2.65 4.76 5.11 4.75 5.34 0.14", "O 103 (In2Ga2) 2.75 3.68 2.87 2.76 2.97 0.80", "O 139 (InGa2, was Ga3) 2.80 5.20 -4.53 -4.31 -4.65 0.90", "O 129 (InGa3) 2.81 -1.60 -1.75 -1.70 -1.81 0.54", "Ga 34 (4 O, was 5 O) 2.82 9.8 26.8 27.0 27.8 0.97", "O 165 (InGa2) 2.98 4.37 4.04 3.80 4.21 0.87", "O 163 (InGa2) 3.02 4.49 3.85 3.61 4.02 0.78", "O 126 (In2Ga) 3.06 5.69 5.34 4.95 5.60 0.27", "Ga 36 (4 O) 3.08 -19.1 -19.6 -19.7 -20.5 0.68", "O 120 (InGa2) 3.27 -5.67 -5.57 -5.34 -5.72 0.73", "O 162 (Ga4) 3.38 2.99 2.94 2.72 3.09 0.55", "O 141 (InGa2) 3.46 4.37 5.45 5.12 5.66 0.86", "O 100 (In2Ga) 3.69 4.16 4.40 4.12 4.59 0.56", "Ga 32 (5 O) 3.72 -27.7 -29.2 -29.5 -30.3 0.48", "In 17 (6 O) 3.76 156 144 141 152 0.11", "In 1 (6 O, was 5 O) 3.79 -171 -226 -224 -236 0.44", "In 12 (6 O) 3.86 99 62 61 67 0.84", "Ga 71 (5 O) 3.89 17.1 -15.3 -15.5 -15.8 0.96", "Ga 56 (5 O) 3.90 -16.2 -20.1 -20.3 -20.9 0.56", "O 102 (InGa2) 3.91 6.17 4.65 4.36 4.84 0.28"]}, "run_times": ["r²SCAN ground state, with core levels and field gradients, in VASP, 2 runs (180 to 181 atoms): 533 to 673 s each on 16 vCPUs (AMD EPYC).", "LAK ground state, with core levels and field gradients, in VASP (181 atoms): 797 s on 16 vCPUs (Intel Xeon).", "HSE06 ground state, with core levels and field gradients, in VASP (181 atoms): 4,541 s on 16 vCPUs (AMD EPYC)."]}